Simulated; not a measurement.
{"formula": "K2TiSi3O9", "space_group": "R3", "property": "large polarons", "method": {"name": "r²SCAN, by Fröhlich's model and Feynman's solution of it, from the band masses, the Born charges and the vibrations at Γ", "program": "dft", "known_error": "In our tests on six simple semiconductors and halides, the electrons' coupling lay within 20% of the value that follows from measurements in five (listed by Devreese, arXiv:cond-mat/0004497) and was half of it in CuCl (whose measured phonon we took from memory), and holes, edges of d or f bands and compounds of Pb, Bi or Po weren't tested."}, "notes": ["Masses are in electron masses, at the polar phonons' energy from each band edge, and α is the Fröhlich coupling. The model leaves out short-range forces, which can trap a carrier whatever its α.", "Here k is in the reciprocal vectors of the cell that is given.", "The remaining notes are on the crystal's structure and ground state.", "In a wide-gap oxide of Ti, V, Nb, Ta, Mo or W, the gap in r²SCAN is typically 0 to 15% below the measured edge of absorption, by our tests."], "caution": "Some of these results are doubtful; see the notes after them.", "structure": {"cell": {"a": 10.049, "c": 14.774}, "sites": [["K", "3a", 0, 0, 0], ["K", "9b", 0.0054, 0.7733, 0.5002], ["Ti", "3a", 0, 0, 0.2759], ["Ti", "3a", 0, 0, 0.758], ["Si", "9b", 0.0696, 0.3445, 0.3305], ["Si", "9b", 0.1189, 0.35, 0.8298], ["O", "9b", 0.0325, 0.3564, 0.2235], ["O", "9b", 0.045, 0.1763, 0.3516], ["O", "9b", 0.0783, 0.8943, 0.8352], ["O", "9b", 0.0885, 0.3867, 0.7255], ["O", "9b", 0.179, 0.1272, 0.1967], ["O", "9b", 0.1848, 0.092, 0.6827]], "relaxed_in": "r²SCAN", "starting_structure": "a measured one from the Crystallography Open Database"}, "values": {"electron_frohlich_coupling": null, "electron_polaron_binding_meV": null, "electron_polaron_mass_m_e": null, "hole_frohlich_coupling": 11.4, "hole_polaron_binding_meV": null, "hole_polaron_mass_m_e": null, "mean_longitudinal_polar_phonon_meV": 63}, "ground_state": {"method": "r²SCAN", "program": "dft", "energy_above_hull_meV_per_atom": 5, "magnetic_order": "none"}, "notes_on_the_results": {"notes": ["ε∞ is 2.81 and ε₀ is 9.83, and 1/ε∞ − 1/ε₀, as a mean over directions, is 0.254. The longitudinal polar modes that screen most lie between 16 and 134 meV. One mean stands for them only roughly.", "Electrons, at a point near k = (0, 0, 0.29): the conductivity mass is 19, and α uses ⟨√m⟩² = 19, over 2 bands. Summed over the polar modes, α is 17.82, and with a mean phonon of 62 meV the length √(ħ/2mω) is 1.8 Å. The polaron is bound by 2280 meV, and its mass is 36000. The bands' mixing, which is left out, would make the polaron heavier. By direction and band, the masses run from about 12 to 36 or more, so one mass stands for them only roughly. The polaron's binding and mass are unsure, since so strongly coupled a carrier may well trap itself and hop, which a large polaron's model doesn't describe. None of these numbers for the electrons counts as a value, since in r²SCAN another valley at the zone-boundary point k = (0, 0.5, 1), or a flat stretch of the band, lies within 0.05 eV of their edge, and the model leaves that out.", "Holes, at the zone-boundary point k = (0.5, 0, 0.5): the conductivity mass is 5.4, and α uses ⟨√m⟩² = 7.8. Summed over the polar modes, α is 11.42, and with a mean phonon of 62 meV the length √(ħ/2mω) is 2.8 Å. The polaron is bound by 1040 meV, and its mass is 3900. With the band's anisotropy, the coupling is taken to add to the polaron's mass as α = 14.65 would in a round band. By direction and band, the masses run from about 2.7 to 18 or more, so one mass stands for them only roughly. The polaron's binding and mass count as no value, since so strongly coupled a carrier may well trap itself and hop, which a large polaron's model doesn't describe.", "The remaining notes are on the crystal's structure and ground state.", "The crystal lies 5 meV per atom above another structure of this formula, a measured one (COD 9007381) in space group P6_3/m."]}, "run_times": {"this_property": ["r²SCAN DFPT Γ-point phonons, permittivity and Born charges with their ground state (30 atoms, 3×3×3 k-mesh, further k-points of its own for the field's response): 70 s on 16 vCPUs (Intel Xeon).", "r²SCAN single point with band energies, 5 runs (30 atoms, 3×3×3 k-mesh): from 12 s (bands at 15 k-points) to 70 s (bands at 134 k-points) on 16 vCPUs (Intel Xeon), summing to 2.9 min.", "r²SCAN single point with band energies (30 atoms, 3×3×3 k-mesh, bands at 1 k-point): 22 s on 4 vCPUs (Intel Xeon).", "Together these used 66 vCPU-minutes."]}}